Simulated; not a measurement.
{"formula": "CdSiSb2", "space_group": "I-42d", "property": "point defect", "of": {"defect": "O on Sb's site"}, "method": {"name": "r²SCAN+rVV10 supercell at one k-point, searched from several starting structures in PBEsol, corrected for its size, and set against HSE06's band edges", "program": "VASP 6.6.1, with our DFT code for the band edges and the permittivity, and pydefect 0.10.1 for the correction"}, "notes": ["Charges from +1 to −3 were calculated, in a supercell of 48 atoms whose images lie 11.6 Å apart. There, at one mean-value k-point, away from Γ, VASP relaxed 19 defect structures with PBEsol, and then, with r²SCAN+rVV10, the best at each charge that the defect held. A relaxation stops, often at its first step in the second functional, once it is predicted to gain under 4 meV more in the first or 8 meV in the second, and that gain is counted. One that runs out of steps may have up to 50 meV left. The size correction (after Kumagai and Oba) uses a static permittivity of 16.0.", "The remaining notes are on the crystal's structure and ground state.", "Without spin–orbit coupling, a narrow gap in r²SCAN+rVV10 of a compound of Sb, Te, Hg or Tl can be too wide as well as too narrow.", "With spin–orbit coupling a gap in r²SCAN+rVV10 is usually too narrow, so it needn't be nearer the real one than the gap without."], "caution": "Some of these results are doubtful; see the notes after them.", "structure": {"cell": {"a": 6.318, "c": 11.984}, "sites": [["Cd", "4a", 0, 0, 0], ["Si", "4b", 0, 0, 0.5], ["Sb", "8d", 0.2788, 0.25, 0.125]], "relaxed_in": "r²SCAN+rVV10", "starting_structure": "a calculated one from the Alexandria database"}, "values": {"host_band_gap_eV": 0.94, "stable_charges": [1, -1, -3], "transition_levels": [{"charges": "+1/-1", "above_valence_band_eV": 0.28, "below_conduction_band_eV": 0.66}, {"charges": "-1/-3", "above_valence_band_eV": 0.84, "below_conduction_band_eV": 0.1}], "formation_energy_with_fermi_level_at_valence_band_top_eV": {"+1": 2.42, "-1": 2.99, "-2": 4.03, "-3": 4.67}, "formation_energy_with_fermi_level_in_mid_gap_eV": 2.52, "growth_for_these_energies": {"favours_the_defect": "most", "chemical_potentials_from_elements_at_0_K_eV": {"O": -4.58, "Sb": 0.0}, "in_equilibrium_with": ["the phases into which the crystal would decompose, in its place", "elemental Sb", "elemental Si", "solid SiO₂ from the Materials Project"]}, "capture_of_a_carrier": {"charge_before": -3, "captures": "hole", "zero_phonon_line_eV": 0.64, "relaxation_energy_eV": 0.18, "mean_phonon_energy_meV": null, "huang_rhys_factor": null, "classical_barrier_to_nonradiative_capture_eV": null, "emission_peak_if_radiative_eV": 0.47, "emission_width_at_300_K_eV": 0.23}}, "ground_state": {"method": "r²SCAN+rVV10", "program": "our DFT code", "energy_above_hull_meV_per_atom": 79, "magnetic_order": "none"}, "notes_on_the_results": {"notes": ["Aligned by the mean electrostatic potential, HSE06's valence-band top lies 0.16 eV below r²SCAN+rVV10's, and its conduction-band bottom 0.14 eV above r²SCAN+rVV10's, whose gap is 0.64 eV with the supercell's settings. These values leave out spin–orbit coupling, which narrows the ground state's gap by 0.14 eV. Unless it is said below, a deep level stays put while those edges move, so its depth changes by that edge's shift.", "The level (+1/−1) takes more than one electron at once (negative U), and there the charge 0 lies 0.27 eV higher by a hydrogen-like estimate. The level (−1/−3) takes more than one electron at once (negative U), and there the charge −2 lies 0.20 eV higher.", "At a charge of +1, it has 2 Si at 1.70 Å, where Sb had 2 Si at 2.59 Å and 2 Cd at 2.80 Å (of which 2 Cd are now 3.98 to 4.04 Å away), and lies 1.0 Å off the site. At a charge of −1, it has 2 Si at 1.68 Å, where Sb had 2 Si at 2.59 Å and 2 Cd at 2.80 Å (of which 2 Cd are now 3.52 to 3.96 Å away), and lies 1.1 Å off the site, and one Si atom has moved 1.7 Å towards the defect's site. At a charge of −3, it has 2 Si at 1.70 Å, where Sb had 2 Si at 2.59 Å and 2 Cd at 2.80 Å (of which 2 Cd are now 3.51 Å away), and lies 1.1 Å off the site, and 2 Si atoms have moved 1.5 to 1.6 Å towards the defect's site.", "These energies put the crystal 79 meV per atom above its competing phases of other formulas, so it is taken as level with them, which narrows the chemical potentials' range or fixes them.", "At a charge of −3 the defect can capture a hole from the valence-band top, which frees 0.64 eV. The atoms then rearrange, by 15.1 amu^½ Å in mass-weighted distance, and give 0.18 eV to phonons, so the emission peaks at 0.47 eV. Of that relaxation, 0.04 eV is the correction for the cell's size, mostly for the ions' polarisation beyond it. The motion and its forces are only those within the cell. An atom moves by 1.5 Å or more, so that distance is too long if a like site lies nearer. By the forces that set off that motion, the phonons' mean energy is 20 meV, and so the Huang–Rhys factor is 8.9. That makes the band 0.14 eV wide at half its height in the cold, and 0.23 eV at 300 K. The two states' parabolas cross 0.31 eV up, which is the classical barrier to capture without light. Any error in HSE06's gap passes into these energies. This capture is at the level (−2/−3), 0.64 eV above the valence-band top and 0.29 eV below the conduction-band bottom. That isn't among the levels above, since the state at a charge of −2 misses being stable by 0.20 eV where it comes nearest. In that state, with one unpaired electron and 32% of the atoms' spin on one Si, it has 2 Si at 1.65 to 1.70 Å, where Sb had 2 Si at 2.59 Å and 2 Cd at 2.80 Å (of which 2 Cd are now 3.40 to 3.98 Å away), and lies 1.2 Å off the site, and one Si atom has moved 1.5 Å towards the defect's site. One pair of parabolas doesn't describe so long a move, so the phonons' energy, the Huang–Rhys factor and the barrier can't be trusted. In our tests in GaN, this method's emission peaks were 0.15 to 0.9 eV too low.", "That near the conduction-band bottom, and at so high a charge, (−1/−3) may not lie in the gap at all, given the error of the correction for the cell's size.", "O₂ is taken as no richer than at 1000 K and 1 bar, and all else is at 0 K. No growth is in equilibrium with so unstable a crystal. Its own atoms' chemical potentials are on average 0.08 eV higher than those that are used, and one element's may be many times that, which would shift the formation energies, but not the levels.", "The level (−1/−3) lies inside r²SCAN's own conduction band, and would leave the gap if it moved with that edge to HSE06's. Only the nearest neighbours are listed, so longer bonds may be left out."], "on_the_method": {"known_error": "Twenty donors' levels were 0.15 eV from measured ones on average, but the seven deeper than 0.1 eV were 0.4 off and the worst 1.4; formation energies were 0.5 eV off for Schottky and Frenkel pairs, nearly all in halides, and a like calculation of neutral oxygen vacancies was 0.8 eV off."}}, "run_times": {"this_property": ["Our DFT code, r²SCAN single point, 2 runs (8 atoms): 6 s (36 k-points) and 9 s (200 k-points) on 4 vCPUs (AMD EPYC).", "Our DFT code, r²SCAN single point with band energies, 2 runs (8 atoms, 5×5×5 k-mesh): 9 s (bands at 3 k-points) and 19 s (bands at 61 k-points) on 4 vCPUs (AMD EPYC).", "Our DFT code, HSE06 single point with band energies (8 atoms, 75 k-points, bands at 2 k-points): 62 s on 16 vCPUs (AMD EPYC).", "Our DFT code, r²SCAN single point with band energies (8 atoms, 75 k-points, bands at 4 k-points): 15 s on 4 vCPUs (Intel Xeon).", "Our DFT code, r²SCAN DFPT Γ-point phonons, permittivity and Born charges with their ground state (8 atoms, 200 k-points, further k-points of its own for the field's response): 1.9 min on 16 vCPUs (Intel Xeon).", "pydefect, finite-size charge corrections, 22 runs: 2 to 3 s each on 4 vCPUs (AMD EPYC), summing to 54 s.", "Its runs, timed or not, include those on the perfect crystal, and any on an element, but not those behind its hull of competing phases."]}}